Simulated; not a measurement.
{"series": "Liners between two crystals of Al3Sc(111)", "what_changes": "the liner, which is one sheet, a film of about 1 nm, or a few such films", "about": "These values are gathered from the members' own records, and the series may have further members that aren't given here. A pair of members is compared in the methods that have both. The methods disagree on it if two put it in opposite orders, each by more than any stated margin, and it's otherwise too close to tell if one is within that margin. Signs are counted likewise. A percentage is null where the mean size is within the margin. Agreement between methods doesn't show that they're right.", "quantities": [{"quantity": "the specific resistance at 300 K, in fΩ m²", "methods_and_checks": [{"for": ["4 atomic planes of Mo2N(001)", "4 atomic planes of Ru(0001)", "4 atomic planes of Ta(110)", "4 atomic planes of Ti(0001)", "4 atomic planes of TiN(001)", "4 atomic planes of W(110)", "4 atomic planes of W2N(001)", "7 atomic planes of N-terminated TiN(111)", "7 atomic planes of N-terminated rock-salt TaN(111)", "7 atomic planes of Ta-terminated rock-salt TaN(111)", "7 atomic planes of Ti-terminated TiN(111)", "one sheet of graphene", "one sheet of h-BN"], "about": "Landauer transmission at zero bias between perfect leads, by plane-wave DFT, with every method on one structure. The value is 1/G − (1/G₁ + 1/G₂)/2, where G₁ and G₂ are the ballistic conductances of the two leads alone. This method missed its lab check. On sharp joins of 27 pairs of elemental metals, the main method differed from the resistances measured in cold, mostly sputtered multilayers by a factor of 1.8 on average, with 16 too high, and several off by over threefold. A magnet counted by a quarter of the sum of its two spins' resistances. Without the 4 pairs that mix most in those samples the mean factor was 1.6. Where two pairs' measurements differ by over 75%, it ordered them rightly 83% of the time. Through a layer of h-BN it was many orders of magnitude under the one measurement, whose transferred sheet may not have been in clean contact. We found no usable measurement for a conducting liner, a residue or a compound's join."}, {"for": ["about 10 Å of melt-quenched TaN", "about 10 Å of melt-quenched TiN"], "about": "Landauer transmission at zero bias between perfect leads, by plane-wave DFT, with every method on one structure. The value is 1/G − (1/G₁ + 1/G₂)/2, where G₁ and G₂ are the ballistic conductances of the two leads alone. Each quenched film is another random sample. In our first ten, a film's three samples spanned a median 19% in resistance, and 5% (but up to 42%) in rigid work. So a difference of that size between members may be chance, however well the methods agree on it. This method missed its lab check. On sharp joins of 27 pairs of elemental metals, the main method differed from the resistances measured in cold, mostly sputtered multilayers by a factor of 1.8 on average, with 16 too high, and several off by over threefold. A magnet counted by a quarter of the sum of its two spins' resistances. Without the 4 pairs that mix most in those samples the mean factor was 1.6. Where two pairs' measurements differ by over 75%, it ordered them rightly 83% of the time. Through a layer of h-BN it was many orders of magnitude under the one measurement, whose transferred sheet may not have been in clean contact. We found no usable measurement for a conducting liner, a residue or a compound's join."}], "members": [{"member": "4 atomic planes of Mo2N(001)", "note": "3:5:3 cells of Al3Sc:Mo2N:Al3Sc, with their closest rows of metal atoms 0° apart and strains of up to 2.6%.", "r²SCAN": 4.67, "PBEsol": 4.64, "LAK": 4.67}, {"member": "4 atomic planes of Ru(0001)", "note": "3:13:3 cells of Al3Sc:Ru:Al3Sc, with their closest rows 16° apart and strains of up to 1.8%. Other forms, in r²SCAN: 2.24 (0.01 J/m² higher).", "r²SCAN": 2.01, "PBEsol": 2.01, "LAK": 2.0}, {"member": "4 atomic planes of Ta(110)", "note": "4:15:4 cells of Al3Sc:Ta:Al3Sc, with their closest rows 22° apart and strains of up to 4.0%. Other forms, in r²SCAN: 2.65 (0.02 J/m² higher).", "r²SCAN": 2.48, "PBEsol": 2.41, "LAK": 2.64}, {"member": "4 atomic planes of Ti(0001)", "note": "1:4:1 cells of Al3Sc:Ti:Al3Sc, with their closest rows 0° apart and strains of up to 1.0%. Other forms, in r²SCAN: 6.83 (0.03 J/m² higher).", "r²SCAN": 6.5, "PBEsol": 4.98, "LAK": 7.56}, {"member": "4 atomic planes of TiN(001)", "note": "3:10:3 cells of Al3Sc:TiN:Al3Sc, with their closest rows of metal atoms 0° apart and strains of up to 2.3%. Other forms, in r²SCAN: 4.73 (0.01 J/m² higher).", "r²SCAN": 4.63, "PBEsol": 4.53, "LAK": 4.76}, {"member": "4 atomic planes of W(110)", "note": "3:12:3 cells of Al3Sc:W:Al3Sc, with their closest rows 0° apart and strains of up to 2.6%. Other forms, in r²SCAN: 4.54 (0.01 J/m² higher).", "r²SCAN": 4.24, "PBEsol": 3.84, "LAK": 4.79}, {"member": "4 atomic planes of W2N(001)", "note": "3:5:3 cells of Al3Sc:W2N:Al3Sc, with their closest rows of metal atoms 0° apart and strains of up to 3.1%. Other forms, in r²SCAN: 3.96 (0.03 J/m² higher).", "r²SCAN": 4.55, "PBEsol": 4.52, "LAK": 4.61}, {"member": "7 atomic planes of N-terminated TiN(111)", "note": "1:4:1 cells of Al3Sc:TiN:Al3Sc, with their closest rows of metal atoms 0° apart and strains of up to 2.3%.", "r²SCAN": 4.82, "PBEsol": 4.39, "LAK": 5.05}, {"member": "7 atomic planes of N-terminated rock-salt TaN(111)", "note": "4:13:4 cells of Al3Sc:TaN:Al3Sc, with their closest rows of metal atoms 14° apart and strains of up to 2.1%. Other forms, in r²SCAN: 11.2 (0.01 J/m² higher).", "r²SCAN": 11.0, "PBEsol": 9.21, "LAK": 11.9}, {"member": "7 atomic planes of Ta-terminated rock-salt TaN(111)", "note": "4:13:4 cells of Al3Sc:TaN:Al3Sc, with their closest rows of metal atoms 14° apart and strains of up to 2.1%. Other forms, in r²SCAN: 3.51 (0.01 J/m² higher). These values are for the TaN's ideal Ta face. The lowest form that we found with N moved out from beneath such a face (6 N at the lower face and 5 N at the upper face, where each plane has 13 sites) is 1.29 J/m² lower in r²SCAN (18% of the two interfaces' summed works). Its resistance in fΩ m² is 4.12 in r²SCAN, 4.04 in PBEsol and 4.09 in LAK.", "r²SCAN": 3.77, "PBEsol": 3.73, "LAK": 3.71}, {"member": "7 atomic planes of Ti-terminated TiN(111)", "note": "1:4:1 cells of Al3Sc:TiN:Al3Sc, with their closest rows of metal atoms 0° apart and strains of up to 2.3%. Other forms, in r²SCAN: 8.76 (0.03 J/m² higher).", "r²SCAN": 10.1, "PBEsol": 11.3, "LAK": 8.95}, {"member": "about 10 Å of melt-quenched TaN", "note": "The film is disordered, apart from any layering: in its most ordered slice of 16 heavy atoms, the strongest Bragg peak off the normal has 0.84 of a lattice's amplitude, against 0.69 for random places. Of its 36 N atoms, the lower lead bonds to 6 and the upper to 7. So its formula is only what was put in, and its own metal has less N to itself than in bulk TaN. Other samples, in r²SCAN: 5.8 (0.23 J/m² higher) and 6.04 (0.28 J/m² higher).", "r²SCAN": 6.81, "PBEsol": 6.22, "LAK": 7.15}, {"member": "about 10 Å of melt-quenched TiN", "note": "The film is disordered, apart from any layering: in its most ordered slice of 16 heavy atoms, the strongest Bragg peak off the normal has 0.76 of a lattice's amplitude, against 0.70 for random places. Of its 39 N atoms, the lower lead bonds to 10 and the upper to 5. So its formula is only what was put in, and its own metal has less N to itself than in bulk TiN. r²SCAN's resistance is with spin, and with moments of up to 0.3 μB at or near the film. Without spin the same structure has 5.36 fΩ m² (2% less). PBEsol and LDA lost those moments, which may be an artefact of r²SCAN, so the value without spin is the one to compare across methods. In PBEsol and LDA: some or all of the moments that the run started with faded. The largest moment between the leads is 0.3 μB in r²SCAN, 0.0 μB in PBEsol and 0.0 μB in LDA. Other samples, in r²SCAN: 5.35 (0.09 J/m² higher) and 5.48 (0.17 J/m² higher).", "r²SCAN": 5.45, "PBEsol": 5.16, "LDA": 5.17}, {"member": "one sheet of graphene", "note": "3:16:3 cells of Al3Sc:C:Al3Sc, with their closest rows (zigzag in the sheet) 30° apart and strains of up to 0.9%.", "r²SCAN": 30.2, "PBEsol": 22.5, "LAK": 39.4}, {"member": "one sheet of h-BN", "note": "3:16:3 cells of Al3Sc:BN:Al3Sc, with their closest rows (zigzag in the sheet) 30° apart and strains of up to 0.0%. In LAK: the sum over k-points may be over 5% off.", "r²SCAN": 31.8, "PBEsol": 24.2, "LAK": 42.1}], "agreement": {"margin": 0.02, "all methods": {"on_each_member's_sign": {"agree": 15, "disagree": 0}, "on_each_pair's_order": {"agree": 94, "disagree": 10, "too_close_to_tell": 1}}, "PBEsol against r²SCAN": {"on_each_member's_sign": {"agree": 15, "disagree": 0}, "on_each_pair's_order": {"agree": 99, "disagree": 5, "too_close_to_tell": 1}, "mean_difference": -1.29, "mean_absolute_difference_as_percent_of_the_mean_size": 16.4, "mean_absolute_difference_in_changes_between_members_as_percent_of_their_mean_size": 28.1}, "LAK against r²SCAN": {"on_each_member's_sign": {"agree": 14, "disagree": 0}, "on_each_pair's_order": {"agree": 86, "disagree": 5}, "mean_difference": 1.55, "mean_absolute_difference_as_percent_of_the_mean_size": 18.9, "mean_absolute_difference_in_changes_between_members_as_percent_of_their_mean_size": 33.1}}}, {"quantity": "the work of adhesion (the least, where several interfaces were parted), in J/m²", "methods_and_checks": ["Plane-wave DFT, at 0 K, with the other methods as single points. Works of adhesion missed our lab check, on 12 similar pairs, nearly all with Cu. Clean cells at 0 K differed from the measurements, most of which were made hot, by 99% of their size on average (10 too high)."], "members": [{"member": "4 atomic planes of Mo2N(001)", "note": "3:5:3 cells of Al3Sc:Mo2N:Al3Sc, with their closest rows of metal atoms 0° apart and strains of up to 2.6%.", "r²SCAN": 2.46, "PBEsol": 2.71, "RPBE": 2.02}, {"member": "4 atomic planes of Ru(0001)", "note": "3:13:3 cells of Al3Sc:Ru:Al3Sc, with their closest rows 16° apart and strains of up to 1.8%.", "r²SCAN": 3.9, "PBEsol": 4.09, "RPBE": 3.28}, {"member": "4 atomic planes of Ta(110)", "note": "4:15:4 cells of Al3Sc:Ta:Al3Sc, with their closest rows 22° apart and strains of up to 4.0%.", "r²SCAN": 3.13, "PBEsol": 3.18, "RPBE": 2.64}, {"member": "4 atomic planes of Ti(0001)", "note": "1:4:1 cells of Al3Sc:Ti:Al3Sc, with their closest rows 0° apart and strains of up to 1.0%.", "r²SCAN": 3.34, "PBEsol": 3.56, "RPBE": 2.94}, {"member": "4 atomic planes of TiN(001)", "note": "3:10:3 cells of Al3Sc:TiN:Al3Sc, with their closest rows of metal atoms 0° apart and strains of up to 2.3%.", "r²SCAN": 1.31, "PBEsol": 1.47, "RPBE": 0.9}, {"member": "4 atomic planes of W(110)", "note": "3:12:3 cells of Al3Sc:W:Al3Sc, with their closest rows 0° apart and strains of up to 2.6%.", "r²SCAN": 4.03, "PBEsol": 4.13, "RPBE": 3.44}, {"member": "4 atomic planes of W2N(001)", "note": "3:5:3 cells of Al3Sc:W2N:Al3Sc, with their closest rows of metal atoms 0° apart and strains of up to 3.1%.", "r²SCAN": 2.73, "PBEsol": 2.91, "RPBE": 2.25}, {"member": "7 atomic planes of N-terminated TiN(111)", "note": "1:4:1 cells of Al3Sc:TiN:Al3Sc, with their closest rows of metal atoms 0° apart and strains of up to 2.3%.", "r²SCAN": 4.51, "PBEsol": 5.09, "RPBE": 3.6}, {"member": "7 atomic planes of N-terminated rock-salt TaN(111)", "note": "4:13:4 cells of Al3Sc:TaN:Al3Sc, with their closest rows of metal atoms 14° apart and strains of up to 2.1%.", "r²SCAN": 1.62, "PBEsol": 1.99, "RPBE": 1.09}, {"member": "7 atomic planes of Ta-terminated rock-salt TaN(111)", "note": "4:13:4 cells of Al3Sc:TaN:Al3Sc, with their closest rows of metal atoms 14° apart and strains of up to 2.1%. These values are for the TaN's ideal Ta face. The lowest form that we found with N moved out from beneath such a face (6 N at the lower face and 5 N at the upper face, where each plane has 13 sites) is 1.29 J/m² lower in r²SCAN (18% of the two interfaces' summed works). Parting that form where it has such N takes 2.54 and 2.71 J/m² in r²SCAN, counted to bare TaN that keeps the moved N, and not to the ideal bare face, which mostly lies higher.", "r²SCAN": 3.56, "PBEsol": 3.72, "RPBE": 3.07}, {"member": "7 atomic planes of Ti-terminated TiN(111)", "note": "1:4:1 cells of Al3Sc:TiN:Al3Sc, with their closest rows of metal atoms 0° apart and strains of up to 2.3%.", "r²SCAN": 3.92, "PBEsol": 4.03, "RPBE": 3.39}, {"member": "one sheet of graphene", "note": "3:16:3 cells of Al3Sc:C:Al3Sc, with their closest rows (zigzag in the sheet) 30° apart and strains of up to 0.9%.", "r²SCAN+rVV10": 0.34, "rev-vdW-DF2": 0.35, "vdW-DF-cx": 0.38}, {"member": "one sheet of h-BN", "note": "3:16:3 cells of Al3Sc:BN:Al3Sc, with their closest rows (zigzag in the sheet) 30° apart and strains of up to 0.0%.", "r²SCAN+rVV10": 0.34, "rev-vdW-DF2": 0.34, "vdW-DF-cx": 0.38}], "agreement": {"margin": 0.05, "all methods": {"on_each_member's_sign": {"agree": 13, "disagree": 0}, "on_each_pair's_order": {"agree": 52, "disagree": 1, "too_close_to_tell": 3}}, "PBEsol against r²SCAN": {"on_each_member's_sign": {"agree": 11, "disagree": 0}, "on_each_pair's_order": {"agree": 53, "disagree": 0, "too_close_to_tell": 2}, "mean_difference": 0.215, "mean_absolute_difference_as_percent_of_the_mean_size": 6.9, "mean_absolute_difference_in_changes_between_members_as_percent_of_their_mean_size": 13.1}, "RPBE against r²SCAN": {"on_each_member's_sign": {"agree": 11, "disagree": 0}, "on_each_pair's_order": {"agree": 53, "disagree": 0, "too_close_to_tell": 2}, "mean_difference": -0.535, "mean_absolute_difference_as_percent_of_the_mean_size": 17.1, "mean_absolute_difference_in_changes_between_members_as_percent_of_their_mean_size": 12.1}}}, {"quantity": "the least rigid work of separation that was found, in J/m²", "methods_and_checks": ["Plane-wave DFT, at 0 K, with the other methods as single points. Each quenched film is another random sample. In our first ten, a film's three samples spanned a median 19% in resistance, and 5% (but up to 42%) in rigid work. So a difference of that size between members may be chance, however well the methods agree on it. The stack is parted at the weakest rigid cut that was found, which may run through the film, along one of its faces or just inside a lead. The rigid work of separation leaves each half's atoms as they were. Works of adhesion missed our lab check, on 12 similar pairs, nearly all with Cu. Clean cells at 0 K differed from the measurements, most of which were made hot, by 99% of their size on average (10 too high)."], "members": [{"member": "about 10 Å of melt-quenched TaN", "note": "The film is disordered, apart from any layering: in its most ordered slice of 16 heavy atoms, the strongest Bragg peak off the normal has 0.84 of a lattice's amplitude, against 0.69 for random places. Of its 36 N atoms, the lower lead bonds to 6 and the upper to 7. So its formula is only what was put in, and its own metal has less N to itself than in bulk TaN. The cut leaves the film whole, and tears 9 Al + 3 Sc from the upper lead. Other samples, in r²SCAN: 2.57 and 2.40.", "r²SCAN": 2.54, "PBEsol": 2.66, "RPBE": 2.12}, {"member": "about 10 Å of melt-quenched TiN", "note": "The film is disordered, apart from any layering: in its most ordered slice of 16 heavy atoms, the strongest Bragg peak off the normal has 0.76 of a lattice's amplitude, against 0.70 for random places. Of its 39 N atoms, the lower lead bonds to 10 and the upper to 5. So its formula is only what was put in, and its own metal has less N to itself than in bulk TiN. The cut leaves the film whole, and tears 9 Al + 3 Sc from the upper lead. Other samples, in r²SCAN: 2.47 and 2.49.", "r²SCAN": 2.55, "PBEsol": 2.67, "RPBE": 2.13}], "agreement": {"margin": 0.05, "all methods": {"on_each_member's_sign": {"agree": 2, "disagree": 0}, "on_each_pair's_order": {"agree": 0, "disagree": 0, "too_close_to_tell": 1}}, "PBEsol against r²SCAN": {"on_each_member's_sign": {"agree": 2, "disagree": 0}, "on_each_pair's_order": {"agree": 0, "disagree": 0, "too_close_to_tell": 1}, "mean_difference": 0.12, "mean_absolute_difference_as_percent_of_the_mean_size": 4.7, "mean_absolute_difference_in_changes_between_members_as_percent_of_their_mean_size": null}, "RPBE against r²SCAN": {"on_each_member's_sign": {"agree": 2, "disagree": 0}, "on_each_pair's_order": {"agree": 0, "disagree": 0, "too_close_to_tell": 1}, "mean_difference": -0.42, "mean_absolute_difference_as_percent_of_the_mean_size": 16.5, "mean_absolute_difference_in_changes_between_members_as_percent_of_their_mean_size": null}}}]}